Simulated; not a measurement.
{"formula": "Cs2TlMoCl6", "space_group": "Fm-3m", "property": "magnetocrystalline anisotropy and orbital moments", "method": {"name": "r²SCAN with spin–orbit coupling, in the projected form, by second variation", "program": "dft", "known_error": "On insulators with first-row d³ or high-spin d⁵ ions in our tests, it missed the measured anisotropy by up to 0.35 meV per magnetic atom. On eight of those in the DFT code, second variation missed by up to 0.13 meV, which was half of that crystal's measured value, and gave the wrong sign for one with a tiny anisotropy. r²SCAN has no unique form for spins that can tilt. On 60 random magnets with small cells, in the DFT code but with older PAW data and coarser k-meshes, the spin–orbit part in its multicollinear form, which we trust less, differed from the projected form's by a median of 21%, and had the other sign for 6. In the projected form, second variation came within 10% of self-consistent runs for 56 of the 58 of those that had both."}, "notes": ["In the calculated order, spins are opposed in half of the Mo–Mo pairs at 7.69 Å and in all at 10.88 Å. The real crystal's pattern can be another.", "Spin–orbit coupling is added to the collinear state by second variation. In r²SCAN the spin moments within atomic spheres are Mo ±2.07 μB. This calculation leaves out the U, so its moments and gap differ from the ground state's. Without spin–orbit coupling, and on a rough k-mesh, the gap is about 2.6 eV.", "With 4d and 5d ions we have set three insulators against measurements, whose sizes are uncertain by a factor of two or three. For SrRu₂O₆ and NaOsO₃ r²SCAN gave the measured easy axis, but a smaller size, by up to about five times, or fifteen with canting left out. For (NH₄)₂ReF₆, with rubidium standing in for its ammonium, it gave about twice the size that a powder's susceptibility suggests, and the other sign.", "The anisotropy is for 0 K, and includes the dipolar energy. We haven't tested the orbital moments against measurements.", "The remaining notes are on the crystal's structure and ground state.", "r²SCAN+U+rVV10 can choose the wrong magnetic order, or give one to a crystal that really has none."], "caution": "Some of these results are doubtful; see the notes after them.", "values": {"anisotropy_constant_MJ_per_m3": -0.0044, "anisotropy_energy_meV_per_magnetic_atom": -0.0089, "easy_plane_at_right_angles_to": "[1 1 −1]", "direction_is_clear_of_the_known_error": false, "orbital_moments_μB": {"spins along [1 1 −1]": {"Mo": -0.057, "Cl": 0.002}, "spins along [1 −1 0]": {"Mo": -0.057, "Cl": 0.002}}}, "structure": {"cell": {"a": 10.876}, "sites": [["Cs", "8c", 0.25, 0.25, 0.25], ["Tl", "4a", 0, 0, 0], ["Mo", "4b", 0.5, 0.5, 0.5], ["Cl", "24e", 0.2735, 0, 0]], "relaxed_in": "r²SCAN+U+rVV10 (U = 2.7 eV on Mo)", "starting_structure": "a calculated one from the Alexandria database"}, "ground_state": {"method": "r²SCAN+U+rVV10", "program": "dft", "energy_above_hull_meV_per_atom": 9, "magnetic_order": "antiferromagnetic"}, "notes_on_the_results": {"notes": ["The spins come out lying in the plane at right angles to [1 1 −1]. Along [1 1 −1] they cost 0.0089 meV per magnetic atom more, so K = −0.0044 MJ/m³. K is less than semilocal functionals usually miss by in an insulator, so which direction is easier isn't settled. The order has less symmetry than the crystal, and this is for the domain whose spins are reversed by the shortest step along [110] and kept by that along [011].", "In meV per magnetic atom, the energy along [1 −1 0] less that along [1 1 −1] is made of −0.0007 from spin–orbit coupling in second variation and −0.0082 from the dipolar fields between the atoms (without a sample's shape). Half the change in each element's spin–orbit energy is Cs −0.0025, Tl +0.0039, Mo −0.0005, Cl −0.0007. That splits what two elements cause together equally between them, and would add up to the first part if second order were exact. Here the shares add up to +0.0003, which is far from it, so they are at best a rough guide to which element causes the anisotropy.", "Orbital moments are means over a site's atoms, projected on orthogonalised (Löwdin) atomic orbitals, in second variation, and positive where parallel to the atom's spin.", "The elements' parts nearly cancel, so second variation may be far off a self-consistent result.", "The dipolar part is summed over the spin density of the run without spin–orbit coupling. It leaves out each atom's field on itself, taking an atom to be all the points that lie nearest to it.", "In its projected form, r²SCAN sees the spin density only along the direction that is being tested, so a tilt of the spins away from that direction has no exchange field.", "By the DFT code's own check, second variation's spin–orbit part may be off even in sign, through terms of higher order in the coupling or too coarse a k-mesh.", "The finest k-mesh has 200 points, with a smearing of 0.05 eV. The directions are compared by their free energies at that smearing. The PAW data and the cutoff, of 495 eV, are the defaults of the DFT code.", "The remaining notes are on the crystal's structure and ground state.", "The gap in r²SCAN+U+rVV10 may be too narrow, but a U on Mo or W can also open a gap in a crystal that is really a metal."]}, "run_times": {"this_property": ["r²SCAN single point (20 atoms, 25 k-points, spin-polarised): 20 s on 8 vCPUs (Intel Xeon).", "NumPy and SciPy, dipolar sum over the spin density: 20 s on 8 vCPUs (Intel Xeon).", "r²SCAN single point with force-theorem magnetic anisotropy, continued from the converged state, 2 runs (20 atoms, 25 k-points, spin-polarised): 45 s and 2.5 min (200-point k-mesh for the non-self-consistent bands) on 8 vCPUs (Intel Xeon).", "Together these used 31 vCPU-minutes."]}}